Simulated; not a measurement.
{"molecule": "Lu(OH)", "what": "The cross section and rate for the ionisation of hydroxolutetium by electrons, with its polarisability, in the gas", "formula": "HLuO", "ligands": {"OH": "hydroxo"}, "about": "Each species is calculated as one molecule in vacuum, in its lowest form found. Molecules are chosen to fill series, and some have never been made.", "series": ["The ions of M(OH), in the gas", "The ions of LuX, in the gas", "The ions of Lu(OH)ₙ, in the gas"], "method": {"structure": "The lowest form found of the neutral, a singlet, from starts that the learned potential OrbMol-v2 proposed. It was relaxed in ωB97X-D3(BJ), in PySCF.", "cross_section": "The binary-encounter-Bethe (BEB) model of Kim and Rudd (Phys. Rev. A 50, 3954), a formula with no fitted constant, on the binding and kinetic energies of Hartree–Fock orbitals from PySCF 2.15.1. Those are in def2-TZVP. The level with the largest share (100%) of the orbital that ωB97X-D3(BJ)'s ion lacks is moved to ωB97M-V's vertical ionisation energy, as is any that lies above that, and the others keep Hartree–Fock's energies, which are often too deep. The rates depend strongly on those levels, so they're rougher than the peak. It's the total over all the ions that a collision gives, but leaves out excitation followed by autoionisation. Orbitals of like energies are listed together. Atoms beyond Ne have that basis uncontracted, and SBKJC core potentials, after Huo and Kim (Chem. Phys. Lett. 319, 576). Ionisation from those cores is left out. Lu has def2's core potential.", "on_G₀W₀'s_levels": "The same sum, on ωB97X-D3(BJ)'s orbitals in that basis, with their binding energies from PySCF's G₀W₀ (density-fitted, by analytic continuation), and with no level moved. Each estimates a band of the photoelectron spectrum, without spin–orbit coupling, though beyond about 20 eV a real band often breaks up into satellites. Levels that DFT puts deeper than 40 eV only keep DFT's energies, and are marked so. A level's make-up is Löwdin's, in the free atoms' orbitals.", "dipole_and_polarisability": "ωB97M-V without its VV10 term, in PySCF, with all electrons in x2c-TZVPPall and diffuse functions. The polarisability is the electronic part alone, from the dipole in small static fields."}, "checks_against_measurements": ["On 1 measured peak cross section of a transition metal's compound, BEB on Hartree–Fock's levels is off by 0.30 Å² (2.0%), but that is too few to judge. BEB on G₀W₀'s levels is off by 9.7%.", "The rates, and the cross sections away from the peak, aren't checked.", "On 23 measured first photoelectron bands of transition metals' compounds (mostly closed shells), G₀W₀ is off by a mean of 0.25 eV (2.6%) and at most 0.7 eV, which passes the limit of 5% that was set beforehand. Their deeper levels aren't checked.", "On 16 measured polarisabilities (of hydrides, halides, three metallocenes and OsO4), ωB97M-V is off by a mean of 0.31 Å³ (3.6%), which passes the limit of 6% that was set beforehand, as do its trends. It had no case like this one, so this counts as unchecked."], "vertical_ionisation_energy_eV": {"ωB97M-V": 6.8, "PBE0-D3(BJ)": 6.58, "r²SCAN-D4": 6.45, "B2GP-PLYP-D3(BJ)": 6.59, "CCSD(T)": 6.67}, "Hartree–Fock_orbitals_[binding_eV,kinetic_eV,electrons]": [[6.0, 15.9, 2, "moved to the ionisation energy"], [13.3, 59.6, 4], [17.8, 71.8, 2], [24.6, 850.2, 14], [34.0, 83.0, 2], [39.2, 100.3, 4], [40.2, 91.9, 2], [75.0, 104.1, 2], [181.4, 688.7, 10], [368.8, 289.8, 6], [554.2, 230.6, 2], [558.5, 794.4, 2]], "BEB_cross_section_Å²": {"8 eV": 0.612, "10 eV": 1.57, "12 eV": 2.32, "15 eV": 3.28, "20 eV": 4.53, "30 eV": 5.87, "50 eV": 6.73, "70 eV": 6.83, "100 eV": 6.56, "200 eV": 5.37, "500 eV": 3.49, "1000 eV": 2.31}, "its_peak": {"eV": 64, "Å²": 6.84}, "BEB_rate_coefficient_for_Maxwellian_electrons_m³_per_s": {"kT = 2 eV": {"value": 1.6e-15, "with_the_methods'_highest_and_lowest_ionisation_energies": [1.6e-15, 2e-15]}, "kT = 3 eV": {"value": 6.5e-15, "with_the_methods'_highest_and_lowest_ionisation_energies": [6.5e-15, 7.9e-15]}, "kT = 5 eV": {"value": 2.3e-14, "with_the_methods'_highest_and_lowest_ionisation_energies": [2.3e-14, 2.7e-14]}, "kT = 10 eV": {"value": 7.4e-14, "with_the_methods'_highest_and_lowest_ionisation_energies": [7.4e-14, 8.1e-14]}}, "on_G₀W₀'s_levels": {"G₀W₀_levels_[binding_eV,kinetic_eV,electrons,make-up]": [[6.5, 19.6, 2, "88% Lu 6s"], [11.7, 65.9, 4, "89% O 2p"], [15.9, 235.7, 2, "55% O 2p, 20% Lu 4f"], [16.8, 851.7, 12, "100% Lu 4f"], [17.0, 681.0, 2, "80% Lu 4f"], [29.5, 80.0, 2, "69% O 2s"], [36.8, 100.8, 6, "97% Lu 5p"], [67.6, 107.8, 2, "99% Lu 5s", "DFT's"], [157.2, 696.5, 10, "100% Lu 4d", "DFT's"], [334.0, 287.2, 6, "100% Lu 4p", "DFT's"], [513.8, 231.0, 2, "100% Lu 4s", "DFT's"], [522.3, 793.8, 2, "100% O 1s", "DFT's"]], "BEB_cross_section_Å²": {"8 eV": 0.726, "10 eV": 1.64, "12 eV": 2.39, "15 eV": 3.51, "20 eV": 4.86, "30 eV": 6.31, "50 eV": 7.31, "70 eV": 7.47, "100 eV": 7.25, "200 eV": 6.1, "500 eV": 4.12, "1000 eV": 2.8}, "its_peak": {"eV": 68, "Å²": 7.47}, "BEB_rate_coefficient_for_Maxwellian_electrons_m³_per_s": {"kT = 2 eV": 1.7e-15, "kT = 3 eV": 7e-15, "kT = 5 eV": 2.5e-14, "kT = 10 eV": 7.9e-14}, "agreement": "Its first level, at 6.55 eV, is 4% below ωB97M-V's vertical ionisation energy. Its peak is 9% above that on Hartree–Fock's levels, and its rate at kT = 3 eV is 8% above theirs."}, "in_ωB97M-V": {"dipole_moment_D": 0.16, "mean_polarisability_Å³": 15.8}, "atoms_in_ωB97X-D3(BJ)_Å": "Lu 0.000 0.000 0.000; O -0.349 1.284 -1.402; H -0.519 1.915 -2.095", "run_times": ["ωB97X-D3(BJ) relaxations of a neutral species, with its vibrations, and its single points in four functionals and with spin–orbit coupling, and its ions at that structure, its Hartree–Fock orbitals and its dipole in small fields, in PySCF (3 atoms): 409 s on 4 vCPUs (AMD EPYC).", "ωB97X-D3(BJ) single points of a neutral and its cation, with the neutral's Hartree–Fock orbitals and G0W0 levels, in PySCF (3 atoms): 37 s on 4 vCPUs (AMD EPYC)."]}